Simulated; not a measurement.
{"material": "amorphous Ge₂₇As₂₃Se₃₁S₁₉", "nominal_atomic_percent": {"As": 23.0, "Ge": 27.0, "S": 19.0, "Se": 31.0}, "how_its_cells_were_made": "A learned potential (a NEP) cooled 6 melts of about 100 atoms (starting temperature 1200 K) at 0.7 K/ps, under 0.3 GPa, and another, PET-MAD, annealed them. VASP, in r²SCAN+rVV10 without spin, then relaxed each glass's atoms and volume at 0 K. The melts were cooled under a load, which was chosen to bring six trial glasses near their measured densities. So fast a quench leaves more disorder than a real glass has, and the composition may really crystallise or unmix.", "cell": "Number 1 of 6. One cell's values scatter about the glass's.", "atoms_in_the_cell": {"As": 22, "Ge": 26, "S": 18, "Se": 30}, "structure": {"method": "A learned potential's quench, last relaxed in r²SCAN+rVV10 by our DFT code.", "cubic_cell_side_angstrom": 13.76, "positions_angstrom": {"As": [[12.65, 12.79, 4.87], [1.81, 1.41, 7.63], [6.57, 5.44, 4.19], [5.07, 5.62, 0.67], [5.12, 4.96, 9.06], [11.49, 1.08, 0.37], [10.24, 8.79, 0.2], [12.34, 8.29, 12.61], [13.55, 2.4, 4.53], [6.36, 6.99, 2.2], [10.02, 12.95, 7.17], [11.31, 4.67, 5.85], [0.32, 0.31, 3.28], [0.16, 12.51, 9.79], [11.61, 0.86, 6.19], [7.11, 3.46, 9.06], [2.61, 13.41, 9.88], [10.79, 13.07, 3.19], [1.78, 3.07, 5.81], [3.22, 1.97, 4.23], [2.46, 13.38, 4.31], [3.18, 4.95, 2.13]], "Ge": [[12.86, 8.21, 5.65], [6.6, 1.61, 4.22], [0.1, 3.76, 0.84], [4.5, 7.87, 3.52], [9.14, 13.66, 4.93], [9.11, 10.34, 3.69], [0.09, 5.64, 8.89], [7.41, 13.63, 9.28], [7.4, 2.17, 0.8], [7.62, 3.78, 11.46], [2.41, 3.2, 9.88], [11.96, 10.68, 12.02], [2.18, 10.04, 12.84], [1.94, 8.4, 8.01], [7.15, 10.25, 9.7], [10.56, 3.3, 13.51], [3.26, 7.34, 13.75], [8.51, 6.77, 4.97], [3.74, 10.83, 1.79], [8.55, 10.96, 11.65], [10.51, 8.54, 2.68], [6.19, 6.82, 10.23], [12.53, 7.74, 9.09], [6.88, 12.51, 1.87], [13.11, 1.61, 7.99], [4.74, 9.95, 10.13]], "S": [[6.27, 2.45, 12.7], [11.51, 8.79, 7.34], [2.48, 1.31, 11.33], [9.22, 0.88, 8.39], [4.1, 4.39, 10.95], [5.76, 2.37, 2.31], [4.35, 7.9, 11.03], [2.14, 4.47, 0.18], [2.13, 6.15, 8.03], [8.37, 0.15, 0.97], [11.18, 1.5, 2.56], [9.76, 3.08, 11.45], [7.63, 13.08, 11.4], [13.18, 6.01, 5.81], [4.48, 9.47, 0.17], [0.05, 12.0, 11.99], [10.08, 6.44, 3.4], [8.64, 2.14, 4.81]], "Se": [[13.72, 4.34, 3.12], [4.66, 12.97, 1.27], [7.46, 8.09, 8.69], [12.71, 9.1, 3.46], [2.37, 7.31, 2.49], [3.81, 9.81, 7.93], [1.51, 11.15, 1.23], [10.59, 11.16, 10.2], [9.49, 5.74, 6.95], [0.6, 9.05, 9.87], [4.99, 2.05, 5.84], [0.41, 4.43, 10.86], [5.71, 1.54, 9.26], [8.01, 9.04, 5.41], [4.8, 6.51, 5.45], [3.71, 11.74, 11.5], [1.93, 12.96, 6.56], [10.99, 7.36, 10.83], [12.11, 3.9, 8.12], [4.3, 10.19, 4.01], [7.56, 10.3, 1.71], [6.84, 11.81, 7.86], [1.27, 9.11, 5.86], [12.11, 5.08, 13.67], [6.84, 12.93, 4.31], [10.96, 11.1, 0.39], [7.55, 6.1, 12.07], [0.03, 1.59, 13.74], [8.87, 3.94, 1.28], [12.7, 0.8, 10.16]]}}, "density": {"method": "The volume that VASP's r²SCAN+rVV10 gave after the learned potential's quench.", "known_error": "It was about 4% under the measured density in 32 chalcogenide glasses and films.", "g_per_cm3": 4.13}, "thermal_conductivity": {"method": "Calculated by the harmonic theory of Allen and Feldman, in r²SCAN+rVV10 without spin, by our plane-wave PAW DFT code. That relaxed the cell's atoms again at its volume, to 0.003 eV/Å, and found its force constants by perturbation theory, at 300 eV and Γ. They were interpolated to 4×4×4 wavevectors, with the long-ranged forces of the Born charges. A mode's diffusivity sums its couplings to the others by the heat flux, and we gave that sum's delta function a Gaussian's standard deviation of 0.51 meV, which is four spacings of the lower half of the modes. The modes have Bose–Einstein statistics, and the structure is frozen at every temperature. Anharmonicity, the long free paths of sound waves, any electrons' heat and a film's interfaces are left out.", "known_error": "It usually reads low, and it failed its check on changes. For about 35 chalcogenide glasses and films at room temperature, it gave a median of about 0.75 of the measured value, and 0.6 to 1.15 for eight in ten. Most bulk selenides read about 0.7, as did Ge₂Sb₂Te₅, the best-measured film, while one laboratory's films and two Te-rich glasses mostly read high. It followed the changes among bulk Ge–Ga–Se glasses, but among like tellurides it did worse than assuming none. Other temperatures are unchecked, and many such glasses soften or crystallise below 600 K.", "at_300_k_w_per_m_k": 0.173, "along_x_y_and_z_at_300_k_w_per_m_k": [0.19, 0.167, 0.163], "by_temperature_w_per_m_k": {"100 K": 0.153, "150 K": 0.164, "200 K": 0.169, "250 K": 0.172, "300 K": 0.173, "400 K": 0.175, "500 K": 0.175, "600 K": 0.176}}, "dielectric_response": {"method": "Perturbation theory in r²SCAN+rVV10 by our DFT code, on one shifted k-point, with the ions' part from the harmonic modes at Γ. One soft mode can dominate that part in a cell.", "known_error": "These weren't checked against measurements, and defect levels in a quenched cell's gap can inflate them. In 99 chalcogenide cells the electronic constant was a median 6% above that of a method in VASP, and the static one 9%.", "electronic_dielectric_constant": 7.72, "static_dielectric_constant": 11.1, "mean_born_charges_e": {"As": 0.57, "Ge": 2.28, "S": -1.68, "Se": -1.38}}, "run_times": ["r²SCAN+rVV10 relaxation, perturbation theory with a field and Allen–Feldman sums in our DFT code (96 atoms): 737 s on 16 vCPUs (AMD EPYC)."]}